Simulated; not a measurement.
{"formula": "Zn(BF4)2", "space_group": "C2/c", "property": "orbital make-up of the electronic states", "method": {"name": "r²SCAN+rVV10, with Löwdin's projections of the states", "program": "our DFT code", "known_error": "In our tests on 61 crystals, our DFT code and VASP agreed within 0.05 eV on a centre and 1 point on a share nine times in ten, but another choice of orbitals often changes a share by 10 to 60% of itself, and typically moves a centre by 0.1 eV, or by 0.3 for an early metal's d and 0.7 for a metal's p."}, "notes": ["Our DFT code projects the states on free atoms' orbitals, made orthogonal by Löwdin's method, and our own script averages over energy, so counts and shares are approximate.", "A shell's centre is the mean energy of the middle 80% of its filled states, over all its element's atoms, and its marks are the means around their 10% and 90% points. Its count includes its share of the bonds, so a formally empty shell has one too.", "What a shell has below the lowest energy that is counted, as in the 2s bands of N, O and F, is left out, so its count can be short.", "In our tests against measurement (in arXiv:1505.05245 and arXiv:2007.11150), r²SCAN put the d states of Zn and Cd 1.6 to 3.2 eV too high.", "Energies are from the valence-band top, and states are counted down to −12 eV, or −17 for Zn 3d. A shell may have gaps between its marks, so its centre is a mean and needn't be a level. Weight in a distant band can pull a mark far out, and the centre too.", "The shares of the highest filled and the lowest empty state are means over any states that are degenerate with them. Those within 0.3 eV can differ, since a flatter band nearby can outweigh that state.", "The remaining notes are on the crystal's structure and ground state.", "The gap of a halide in r²SCAN+rVV10 is typically 25 to 35% too narrow, by our tests."], "caution": "Some of these results are doubtful; see the notes after them.", "values": {"filled_shells": {"Zn 3d": {"electrons_per_atom": 10.0, "centre_eV": -2.71, "lower_mark_eV": -4.4, "upper_mark_eV": -0.8}, "B 2p": {"electrons_per_atom": 0.8, "centre_eV": -4.62, "lower_mark_eV": -5.5, "upper_mark_eV": -2.5}, "F 2p": {"electrons_per_atom": 5.5, "centre_eV": -2.45, "lower_mark_eV": -5.5, "upper_mark_eV": -0.4}}, "shares_within_0.3_eV_of_the_valence_band_top_percent": {"F 2p": 83, "Zn 3d": 16}, "shares_within_0.3_eV_of_the_conduction_band_bottom_percent": {"F 2p": 9, "B 2p": 2, "the rest": 89}, "shares_of_the_highest_filled_state_percent": {"F 2p": 85, "Zn 3d": 15}, "shares_of_the_lowest_empty_state_percent": {"F 2p": 8, "B 2p": 1, "the rest": 91}}, "structure": {"cell": {"a": 12.189, "b": 6.234, "c": 8.811, "beta": 131.39}, "sites": [["Zn", "4e", 0, -0.0259, 0.25], ["B", "8f", 0.0929, 0.258, 0.537], ["F", "8f", 0.0534, 0.2255, 0.1468], ["F", "8f", 0.096, 0.2344, 0.7019], ["F", "8f", 0.1675, 0.0789, 0.5389], ["F", "8f", 0.1484, 0.4477, 0.5459]], "relaxed_in": "r²SCAN+rVV10", "starting_structure": "a calculated one from the Alexandria database"}, "ground_state": {"method": "r²SCAN+rVV10", "program": "our DFT code", "energy_above_hull_meV_per_atom": 40, "magnetic_order": "none"}, "notes_on_the_results": {"notes": ["The rest of the states lies in shells that aren't named, such as most elements' outer s, or in no orbital, as between the atoms. At the conduction-band bottom it is so large that the named shells are a poor description. Most metals' empty p shells aren't projected on, so their neighbours' counts and shares take in part of that weight.", "The remaining notes are on the crystal's structure and ground state.", "The crystal lies 40 meV per atom above another structure of this formula, one from our own calculations in space group P-3."]}, "run_times": {"this_property": ["Our DFT code, r²SCAN+rVV10 single point with density of states (22 atoms, 5×5×5 k-mesh, 11×11×11 k-mesh for the density of states): 53 s on 16 vCPUs (AMD EPYC)."]}}